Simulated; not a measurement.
{"formula": "Na3Fe2Cl8", "space_group": "C2/m", "property": "lattice thermal conductivity", "of": {"temperature_K": 300}, "method": {"name": "harmonic phonons by finite displacements in r²SCAN+U+rVV10", "program": "Our DFT code for the forces and phonopy 4.13 for the interpolation, with our own scripts for the force constants and sums", "known_error": "In our tests of r²SCAN, 11 of 136 crystals with a measured structure had an imaginary mode, and in 7 crystals whose lowest mode was at 20i to 73i cm⁻¹, VASP's lay within 9 cm⁻¹ of it."}, "notes": ["The electrons are smeared by 0.15 eV, which weakens any anomaly that comes from the Fermi surface.", "r²SCAN can invent an imaginary mode in a magnetic metal: in our test it gave a stable ferromagnet (hcp Co) a large one, in two programs.", "The k-points can move a metal's low modes far: in our tests a denser mesh raised one by half in one metal, and made a large imaginary one real in another.", "The remaining notes are on the crystal's structure and ground state.", "r²SCAN+U+rVV10 can choose the wrong magnetic order, or give one to a crystal that really has none."], "caution": "Some of these results are doubtful; see the notes after them.", "structure": {"cell": {"a": 12.895, "b": 7.86, "c": 6.77, "beta": 111.23}, "sites": [["Na", "2a", 0, 0, 0], ["Na", "4h", 0, 0.2671, 0.5], ["Fe", "4i", 0.3151, 0, 0.8701], ["Cl", "4i", 0.1234, 0, 0.7397], ["Cl", "4i", 0.3632, 0, 0.2256], ["Cl", "8j", 0.1272, 0.2635, 0.2482]], "relaxed_in": "r²SCAN+U+rVV10 (U = 2.5 eV on Fe)", "starting_structure": "a calculated one from the Alexandria database"}, "values": {"conductivity_W_per_m_K": null}, "ground_state": {"method": "r²SCAN+U+rVV10", "program": "our DFT code", "energy_above_hull_meV_per_atom": 54, "magnetic_order": "ferromagnetic", "kind_of_order_is_decided_in_this_method": false}, "notes_on_the_results": {"notes": ["Those differ slightly, which adds to the error of any difference between the runs, and can by itself fail a check.", "No conductivity was calculated, since the Boltzmann equation needs every phonon to be real.", "The imaginary modes weren't calculated again with more k-points, although too few can make one where the bands are steep.", "There are imaginary modes at 5 of the 6 wavevectors that were calculated. The lowest calculated mode is 144i cm⁻¹ at Γ. It has 77% of its kinetic energy on Cl and 22% on Na. Na moves furthest. So the crystal, as calculated, would distort at 0 K, unless zero-point motion prevents it. Heat can make such a structure stable, which harmonic phonons can't show.", "The remaining notes are on the crystal's structure and ground state.", "The magnetic order is undecided, since the lowest states are too close to rank with confidence.", "The crystal comes out as a metal with its U, which suits insulators: a U favours moments, and an order of charges or orbitals that would open a gap can be missed."]}, "run_times": {"this_property": ["Our DFT code, r²SCAN+U+rVV10 single point, 4 runs (spin-polarised): from 14 s (13 atoms, 192 k-points) to 4.9 min (26 atoms, 96 k-points) on 16 vCPUs, summing to 12 min.", "Our DFT code, r²SCAN+U+rVV10 single point, 88 runs (spin-polarised): from 3.2 min (13 atoms, 192 k-points) to 70 min (26 atoms, 96 k-points) on 16 vCPUs, summing to 32 h.", "Our DFT code, r²SCAN+U+rVV10 single point, 14 runs (26 atoms, 96 k-points, spin-polarised): 13 to 32 min each on 32 vCPUs (Intel Xeon), summing to 5.3 h.", "Our DFT code, r²SCAN+U+rVV10 single point, with its SCF unconverged, 11 runs (26 atoms, 96 k-points, spin-polarised): 16 to 70 min each on 16 vCPUs, summing to 7.2 h.", "phonopy, phonon spectrum and thermal properties from given force constants (13 atoms): 2 s on 4 vCPUs (AMD EPYC).", "phonopy, phonon density of states from given force constants (13 atoms): 2 s on 4 vCPUs (AMD EPYC).", "Together these used 808 vCPU-hours."]}}